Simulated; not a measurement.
{"formula": "Mg2Co3O8", "space_group": "P-1", "property": "lattice thermal conductivity", "of": {"temperature_K": 300}, "method": {"name": "the phonons' Boltzmann equation with three-phonon, four-phonon and isotope scattering but none by spins, and wave-like tunnelling between branches, on forces from r²SCAN+U", "program": "The DFT code, phono3py 4.13 and FourPhonon 1.3, with our own scripts for the force constants", "known_error": "In our test of r²SCAN near 300 K on 44 crystals that are bonded in three dimensions, it lay typically 13% above single crystals' measured values and 50% above polycrystals', and one in ten was off by a factor of 2. None of those was a metal or a magnet, or held hydrogen."}, "notes": ["The conductivity is a mean over directions, for the perfect lattice as it is at 0 K, whether or not that survives to this temperature.", "The force constants were fitted to the forces in 70 randomly displaced supercells, with Born charges found by perturbation theory with PBEsol+U, on the crystal as relaxed in that, with a U of 3.32 eV on Co.", "The forces are those of the antiferromagnetic state that was calculated, at 0 K. Heat that the spins carry is left out, and so is their scattering of phonons. That scattering would lower the lattice's part, above all where the spins are disordered. In our test at 300 K, MnF₂, MnO and MnTe, and NiO and Fe₂O₃ with a U, came out at 0.7 to 1.4 times their measured conductivities, but Cr₂O₃ at 3.4 times.", "The strongest bonds set the cubic forces' share, which says little of a loosely held atom.", "The carriers' medians are weighted by the heat that each mode carries, and that of the free path needn't be the product of the other two. These medians follow whichever modes still carry the heat, so more scattering can raise them.", "Branches are counted from the lowest at each wavevector.", "The phonons' mesh has 567 wavevectors, and a listed mode's share of the heat is that of all its equivalent wavevectors together. The modes nearest Γ also stand for the longer waves that the mesh misses, so their shares, and those of the lowest frequencies, depend on the mesh.", "Tunnelling between branches is in the conductivity, and is left out of the shares of the heat and of the medians.", "The crystal is taken as perfectly ordered, and any mixing of its elements on one kind of site, as in a solid solution, would usually lower the conductivity, and greatly if their masses differ widely.", "An element's sites are numbered in the order in which the structure lists them.", "The heat capacity and the diffusivity too are the vibrations' alone.", "Wavevectors q are in the reciprocal axes of the conventional cell.", "The remaining notes are on the crystal's structure and ground state.", "In our tests on oxides, the gap in r²SCAN with a U missed measured ones by 0.5 eV on average, and was about as often too wide as too narrow.", "r²SCAN+U can choose the wrong magnetic order, or give one to a crystal that really has none.", "With a U, an order of the d orbitals can distort a crystal far more than it really does."], "structure": {"cell": {"a": 4.752, "b": 5.6, "c": 5.744, "alpha": 61.2, "beta": 72.34, "gamma": 89.64}, "sites": [["Mg", "2i", 0.1602, 0.7207, 0.5518], ["Co", "1a", 0, 0, 0], ["Co", "2i", 0.4954, 0.2587, 0.9977], ["O", "2i", 0.0975, 0.6644, 0.2201], ["O", "2i", 0.1007, 0.1161, 0.2225], ["O", "2i", 0.4147, 0.1, 0.79], ["O", "2i", 0.4356, 0.5967, 0.7877]], "relaxed_in": "r²SCAN+U (U = 2.3 eV on Co)", "starting_structure": "a calculated one from the Materials Project"}, "values": {"conductivity_W_per_m_K": 19, "conductivity_by_axis_W_per_m_K": {"a": 22, "b": 22, "c": 16}, "principal_conductivities_W_per_m_K": [13, 22, 22], "isotopically_pure_conductivity_W_per_m_K": 19, "conductivity_in_100_nm_grains_W_per_m_K": 11, "conductivity_by_axis_within_one_100_nm_grain_W_per_m_K": {"a": 13, "b": 14, "c": 9.1}, "frequency_below_which_heat_is_carried_in_100_nm_grains_cm-1": {"50%": 129, "90%": 258}, "percent_of_heat_by_the_lowest_three_branches_in_100_nm_grains": 75, "lattice_thermal_diffusivity_mm2_per_s": 6.4, "isochoric_heat_capacity_MJ_per_m3_K": 2.98, "heat_carriers": {"median_free_path_nm": 56, "median_speed_km_per_s": 4.5, "median_lifetime_ps": 11, "percent_of_heat_capacity_that_carries_half_the_heat": 1.1}, "frequency_below_which_heat_is_carried_cm-1": {"50%": 105, "90%": 216}, "percent_of_heat_by_frequency_cm-1": {"0 to 50": 11, "50 to 100": 36, "100 to 150": 27, "150 to 200": 13, "200 to 250": 6, "250 to 300": 2, "over 300": 4}, "percent_of_heat_by_branch": {"1": 16, "2": 39, "3": 29, "4": 5, "5": 3, "6": 1, "7 to 39": 8}, "modes_that_carry_the_most_heat": [{"branch": 2, "at": "q = (0, 1/9, 1/7)", "equivalent_wavevectors": 2, "frequency_cm-1": 43, "speed_km_per_s": 5.0, "lifetime_ps": 87, "percent_of_heat": 2.5}, {"branch": 3, "at": "q = (1/9, 0, 0)", "equivalent_wavevectors": 2, "frequency_cm-1": 64, "speed_km_per_s": 7.9, "lifetime_ps": 31, "percent_of_heat": 2.2}, {"branch": 3, "at": "q = (1/9, −1/9, 0)", "equivalent_wavevectors": 2, "frequency_cm-1": 84, "speed_km_per_s": 8.0, "lifetime_ps": 33, "percent_of_heat": 2.2}, {"branch": 3, "at": "q = (0, 0, 1/7)", "equivalent_wavevectors": 2, "frequency_cm-1": 78, "speed_km_per_s": 7.5, "lifetime_ps": 29, "percent_of_heat": 1.8}, {"branch": 2, "at": "q = (1/9, −1/9, 0)", "equivalent_wavevectors": 2, "frequency_cm-1": 51, "speed_km_per_s": 4.9, "lifetime_ps": 72, "percent_of_heat": 1.8}, {"branch": 3, "at": "q = (0, 1/9, 0)", "equivalent_wavevectors": 2, "frequency_cm-1": 58, "speed_km_per_s": 7.9, "lifetime_ps": 29, "percent_of_heat": 1.8}, {"branch": 2, "at": "q = (1/9, 0, 1/7)", "equivalent_wavevectors": 2, "frequency_cm-1": 49, "speed_km_per_s": 4.6, "lifetime_ps": 71, "percent_of_heat": 1.8}, {"branch": 3, "at": "q = (1/9, 1/9, 1/7)", "equivalent_wavevectors": 2, "frequency_cm-1": 84, "speed_km_per_s": 7.8, "lifetime_ps": 27, "percent_of_heat": 1.8}], "heat_capacity_weighted_anharmonic_linewidth_percent_of_frequency": 0.99, "cubic_forces_at_classical_thermal_displacements_percent_of_harmonic": 14, "four_phonon_percent_of_heat_carrying_phonons_scattering": 5, "tunnelling_percent_of_conductivity": 2}, "ground_state": {"method": "r²SCAN+U", "program": "dft", "energy_above_hull_meV_per_atom": 90, "magnetic_order": "antiferromagnetic"}, "notes_on_the_results": {"notes": ["The direction of the lowest principal value lies 5° from the normal to a and b.", "The conductivity would be 5% higher without four-phonon scattering, and 1% lower in the relaxation-time approximation.", "Our own correction for the longest sound waves, which phono3py's mesh samples poorly, gives 13% of the conductivity.", "The grains' walls are taken to scatter every phonon. The conductivity in grains includes 0.36 W/(m K) of tunnelling, which was calculated again with the walls' scattering added to the modes' widths. The values by axis within one grain include tunnelling.", "By the fitted force constants, the lowest optical mode at Γ is 228 cm⁻¹, with 51% of its kinetic energy on Co (51% on Co2), 28% on Mg and 21% on O; and the lowest mode of the waves that double the cell, at q = (0, 0, 1/2), is 70 cm⁻¹, moving the atoms mostly along b, with 59% of its kinetic energy on Co (41% on Co2 and 18% on Co1) and 39% on O (12% on O4 and 11% on O3). A mode can be low because its atoms are heavy, so these shares needn't show which atom is held most loosely.", "A separate calculation of its harmonic spectrum, by frozen waves, found no imaginary mode at its own wavevectors.", "The remaining notes are on the crystal's structure and ground state.", "The crystal's relaxation began in space group C2/m with 13 atoms in the primitive cell, and didn't keep that symmetry.", "Another structure of this formula, one from the Materials Project in space group P6_3mc, lies 12 meV per atom below the crystal."]}, "run_times": {"this_property": ["Drawing of randomly displaced supercells: 5 s on 4 vCPUs (Intel Xeon).", "r²SCAN+U single point, 10 runs (spin-polarised): from 1.8 min (104 atoms, 6 k-points) to 10 min (130 atoms, 6 k-points) on 4 vCPUs, summing to 51 min.", "r²SCAN+U single point, 55 runs (spin-polarised): from 42 s (78 atoms, 2×2×2 k-mesh) to 16 min (130 atoms, 8 k-points) on 16 vCPUs, summing to 2.2 h.", "r²SCAN+U single point, 9 runs (spin-polarised): from 4 s (78 atoms, 2×2×2 k-mesh) to 14 s (130 atoms, 2×2×2 k-mesh) on one H100 GPU, summing to 61 s.", "PBEsol+U single point, 2 runs (26 atoms, spin-polarised): 10 s (32 k-points) and 19 s (168 k-points) on 16 vCPUs (AMD EPYC).", "PBEsol+U single point (26 atoms, 32 k-points, spin-polarised): 11 s on 4 vCPUs (Intel Xeon 6975P-C).", "PBEsol+U search for the lowest filling of the orbitals (26 atoms, 12 k-points, spin-polarised, light settings): 52 s on 4 vCPUs (AMD EPYC).", "PBEsol+U relaxation (26 atoms, 32 k-points, spin-polarised, 7 steps): 28 s on 4 vCPUs (Intel Xeon 6975P-C).", "PBEsol+U single point with band energies, 3 runs (26 atoms, 168 k-points, spin-polarised): from 20 s (bands at 59 k-points) to 31 s (bands at 34 k-points) on 16 vCPUs (AMD EPYC), summing to 80 s.", "PBEsol+U DFPT permittivity and Born charges with their ground state (26 atoms, 105 k-points, 192-point k-mesh for the field's response in a reduced basis, spin-polarised): 4.2 min on 32 vCPUs (AMD EPYC).", "phono3py and FourPhonon, phonon Boltzmann transport with three-phonon scattering and randomly sampled four-phonon processes, after a fit of force constants to given forces (13 atoms, 567 three-phonon q-points): 8.8 min on 16 vCPUs (AMD EPYC).", "Together these used 44 vCPU-hours and 61 s of an H100."]}}